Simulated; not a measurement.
{"fragment": "H2O", "formula": "H2O", "covered_by": "O*, 10 in the cell, or 10.7 a nm²", "face": "NiAl(110)", "about": "Part of a network of reactions for the thermal atomic layer deposition of NiAl on itself. The slab was cut from the crystal at rev-vdW-DF2's lattice (a = 2.881 Å), and is 6.2 Å thick, with its lowest 50% of atoms held and Al and Ni outermost. In rev-vdW-DF2 it had the lowest surface energy of 8 endings of 5 low-index faces that aren't polar, each in its smallest cell, at chemical potentials midway between those of the film's equilibria with its two neighbouring solids. In rev-vdW-DF2's tests of this slab with Cl, CO and an adatom, a finer k-mesh than the energies' moved an energy of adsorption by up to 0.02 eV (1.2%), a wider cell (where the site was the same) by 0.01 eV (1.1%), and more held layers by 0.04 eV (2.9%), where the percentages are of those energies' mean size.", "method": "Plane-wave PAW DFT in our DFT code. rev-vdW-DF2 made the structures and vibrations, from starts that learned potentials proposed, and r²SCAN+rVV10, optB88-vdW and RPBE are single points on those structures. optB88-vdW is close kin to rev-vdW-DF2, so their agreement shows little. RPBE has no dispersion, so it binds large fragments too weakly, to the slab and to each other. A star marks what is adsorbed. Energies are electronic, with no zero-point energy unless they say so. PET-MAD ran with D3 dispersion. The slab is Al32Ni32, with its lowest 32 atoms held, in a cell of 0.94 nm² by 22.5 Å, with a dipole correction. Its k-mesh is 2×2 shifted for structures and 3×3 for energies, which are extrapolated from a Gaussian smearing of 0.2 eV. Each energy had a search for lower electronic states. rev-vdW-DF2's also tested for a magnet, and the other methods have spin only where it found one. In a bond or a structure the slab's atoms are marked (s) and the layer's (l), and z is from the slab's highest atom under the layer alone. Atoms count as bonded within 1.22 times the sum of their covalent radii plus 0.1 Å, and hollows of different stacking aren't told apart. Wavenumbers are with the slab held still, so by the reduced mass the stretch of a bond to one of its atoms is too low, by up to about half where that atom is much the lighter. The layer is held still too, so the stretch of a heavy atom's bond to one of its light atoms can be several times too low. The layer's copies are spectators, and whatever the equation names is added to them. Every structure has that same count, which stay whole on the slab but are arranged anew, and its energy is taken against the layer alone, as its own search arranged it, which needn't be the lowest way. What is added can squeeze the spectators into the rest of a small cell, which can cost more than on a wide face at this coverage. Only a metal atom that is added, bare or in a complex, may bond to spectators, and not if one of its ligands is their like. Any other bond to one counts as another species, and so as another step. Whether such a layer would form, or last at a process's temperature, isn't tested here.", "the_layer_alone_in_rev-vdW-DF2": {"copies_by_their_bonds": {"O to 2 Al and 1 Ni": 8, "O to 2 Al": 2}, "it_rebuilds_the_face": "It moves atoms of the slab by up to about 1.0 Å."}, "known_errors": ["Against 9 binding energies of H, O and small molecules on Ru, Rh and Ir, derived from measurements, the mean absolute error was 0.33 eV (29% of the mean size) in rev-vdW-DF2, 0.49 (43%) in r²SCAN+rVV10, 0.33 (29%) in optB88-vdW and 0.29 (25%) in RPBE. In rev-vdW-DF2, all of them were too strong. RPBE's error is mostly that of NH₃ and two alkanes, which it binds too weakly or not at all. In rev-vdW-DF2, 7 differences between them of over 0.2 eV (0.61 on average) were 25% off, and 100% had the right sign. So rev-vdW-DF2 missed our pass mark (0.2 eV and 25%, with differences under 50% off and 85% right in sign). Trends between faces are barely tested. No measured case had a halogen, a precursor or a large ligand, or was on Mo or a compound.", "That check is of clean faces. Among spectators only two values were checked, water's binding among O on Ru and CO's barrier to burning among O on Rh (with 0.44 of a layer, against the measured 0.5), and the mean absolute error was 0.18 eV (20% of the mean size) in rev-vdW-DF2, 0.33 (37%) in r²SCAN+rVV10, 0.18 (21%) in optB88-vdW and 0.27 (30%) in RPBE. These are too few for a pass.", "A lower arrangement may exist. A fragment that is no step's reactant has seldom had such a start.", "Of 161 random states and tops on covered faces, a search twice as long from another seed found one lower by over 0.1 eV for 29 (18%), by 1.12 eV at most, and only a higher one for 25. It found one for 1 of the 2 that had none.", "In 14 random cases with no spin in the narrower cells, VASP's r²SCAN+rVV10 gave the saddles' heights over their two ends within 0.008 eV of this program's on average (1.0% of their mean size), and 0.04 eV at worst."], "search": "The learned potential PET-MAD relaxed 56 starts, and then 32 changes to the lowest. Another learned potential relaxed the lowest again. DFT relaxed 4 of the proposed structures.", "reaction": "H2O(g) → H2O*", "its_energy_eV": {"covered": {"rev-vdW-DF2": -1.18, "r²SCAN+rVV10": -1.35, "optB88-vdW": -1.23, "RPBE": -0.82, "range": "0.53 eV, 46% of their mean size (0.17 eV without RPBE)", "signs": "agree"}, "clean": {"rev-vdW-DF2": -0.55, "r²SCAN+rVV10": -0.64, "optB88-vdW": -0.56, "RPBE": -0.2}}, "rise_from_the_clean_face_eV": {"rev-vdW-DF2": -0.63, "r²SCAN+rVV10": -0.71, "optB88-vdW": -0.67, "RPBE": -0.63, "range": "0.08 eV, 12% of their mean size (0.08 eV without RPBE)", "signs": "agree"}, "in_rev-vdW-DF2": {"bonded": "O to 1 Al", "bonded_on_the_clean_face": "O to 1 Al", "bonds_to_the_slab_Å": {"O1–Al(s)": [1.96]}, "own_bonds_Å": {"O1–H2": 0.98, "O1–H3": 0.98}, "bader_charge_e": 0.01, "bader_charges_e": {"O1": -1.21, "H2": 0.61, "H3": 0.61}, "work_function_eV": {"the_layer_alone": 5.43, "with_it": 4.33}, "to_the_nearest_spectators_Å": ["O1–O(l) 2.70", "O1–O(l) 2.70", "O1–O(l) 3.07"], "structure_Å": "O1 0.00 0.00 2.47; H2 0.02 -0.98 2.54; H3 0.93 0.31 2.54; Al(s) -0.52 0.37 0.62; O(l) -0.71 -1.31 0.22; O(l) 0.99 1.11 0.22; O(l) -1.94 1.37 0.53"}, "notes_on_the_results": {"doubts": ["H2O*, with the layer, moves an atom of the slab by about 1.63 Å, so it doesn't simply lie on the face as that was cut."]}, "run_times": ["a search for a fragment's layers with the learned potential PET-MAD (80 atoms): 1,300 s on 16 vCPUs (AMD EPYC).", "anneals by molecular dynamics, and relaxations with a learned potential, and not DFT (74 atoms): 142 s on one shared H100.", "relaxations with a learned potential, and not DFT, 2 runs (74 to 77 atoms): 2 s each on one shared H100.", "rev-vdW-DF2 relaxation of a slab in our DFT code, 9 runs (74 to 77 atoms): 39 to 141 s each on 16 vCPUs (AMD EPYC, Intel Xeon).", "rev-vdW-DF2 single point on a slab in our DFT code, with a search for lower electronic states, 3 runs (74 to 77 atoms): 23 to 410 s each on 16 vCPUs (AMD EPYC, Intel Xeon).", "a search for a fragment's poses with the learned potential PET-MAD (67 atoms): 101 s on 16 vCPUs (AMD EPYC).", "a search for a fragment's poses among spectators with the learned potential PET-MAD (77 atoms): 265 s on 16 vCPUs (Intel Xeon).", "r²SCAN+rVV10 single point on a slab in our DFT code, with a search for lower electronic states, 2 runs (74 to 77 atoms): 91 to 294 s each on 16 vCPUs (AMD EPYC, Intel Xeon).", "optB88-vdW single point on a slab in our DFT code, with a search for lower electronic states, 2 runs (74 to 77 atoms): 22 to 32 s each on 16 vCPUs (AMD EPYC).", "RPBE single point on a slab in our DFT code, with a search for lower electronic states, 2 runs (74 to 77 atoms): 21 to 27 s each on 16 vCPUs (AMD EPYC).", "rev-vdW-DF2 force constants of an adsorbate by finite differences in our DFT code (77 atoms): 439 s on 16 vCPUs (Intel Xeon)."]}